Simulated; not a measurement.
{"title": "On fluorinated wurtzite ZnO(10-10), with 11.9 F per nm², Hacac hands one acac to one Zn atom, and leaves with one of the surface's halogen atoms", "sort": "barrier of a ligand exchange", "process": "A model of a step in thermal atomic layer etching. Materials and reagents are varied systematically, so this pair needn't be a known or workable etch.", "equation": "F* + Hacac → acac* + HF", "notation": "A star marks what is bound to the surface. Each gas is the one written molecule, though some would condense or form dimers, as those of Al and Ga do strongly. acac is acetylacetonate.", "surface": "fluorinated wurtzite ZnO(10-10), with 11.9 F per nm². The reacting atom is one of the top Zn atoms, chosen for its bonds to F. It starts with 4 F and 1 O as neighbours, of which no F is terminal. Only paths that hand the ligand to that atom were searched.", "series": [{"series": "On fluorides and fluorinated surfaces, Hacac hands one acac to a metal atom, and leaves with one of the surface's halogen atoms", "what_changes": "the surface", "here": "fluorinated wurtzite ZnO(10-10), with 11.9 F per nm²"}, {"series": "On fluorinated wurtzite ZnO(10-10), with 11.9 F per nm², a reagent hands one acac to one Zn atom, and leaves with one of the surface's halogen atoms", "what_changes": "the reagent", "here": "Hacac"}, {"series": "On fluorinated wurtzite ZnO(10-10), with 11.9 F per nm², HL hands one L to one Zn atom, and leaves with one of the surface's halogen atoms", "what_changes": "the ligand L", "here": "acac"}], "method": {"slab": "The slab was cut from the bulk crystal, with 4 bilayers, of which the lowest 2 are held. Some of the top layer's O were each exchanged for two F, at places that were sought with the learned potential PET-MAD and ranked in r²SCAN+rVV10. That layer is an oxyfluoride, with about a quarter of the F below the surface. Its back has the same ending, which is held too. For this record DFT relaxed all but the 72 held atoms of the slab's 144 (Zn₆₄O₄₈F₃₂), in a periodic cell of 12.23 by 12.23 Å at 116° (1.34 nm²) that is 30 Å high.", "dft": "Plane-wave PAW DFT, with a cutoff of 570 eV (around which the plane waves fade out), the Γ point alone, Gaussian smearing of 0.02 eV and a dipole correction. Each gas is one molecule in a box, at the same cutoff. Structures were converged on r²SCAN+rVV10's own forces, to 0.03 eV/Å unless a doubt says otherwise, by our optimiser, in which a learned potential only chooses the next point. Each energy is then a single point with a search for lower electronic states, magnetic ones included. The values in HSE06-D3(BJ), rev-vdW-DF2, RPBE and ωB97M-V are such single points on r²SCAN+rVV10's structures, and not those methods' own minima or saddles. RPBE has no dispersion term, so can put a state that dispersion binds, as it does a large adsorbed molecule, far too high.", "search": "Paths were searched with the potential PET-MAD (PET-MAD-S 1.6, learned from r²SCAN without spin), with D3(BJ) added. From 32 choices of reacting atoms it relaxed 203 poses with the bonds half made, tried to climb from 37 of them to saddles, and drove the bonds from 20 other starts, and found 20 paths, repeats included. The choices were of these sorts: H goes to a bridging F of the same Zn atom; H goes to a bridging F that isn't bonded to that Zn atom. 4 of the lowest paths were then tried in DFT. The record gives one that runs downhill from the gas if there is one, and otherwise the lowest, preferring those without side reactions. Each saddle has a negative curvature in DFT, and was followed down on both sides. A lower path, or another reaction altogether, may exist. Any barrier between the gas and the path's start wasn't searched for in DFT. Where a path's products lie above its saddle, it was ranked mostly by their energy in the potential. The potential also searched for deeper bound states, from about 30 starts in which the ligand had already passed. In r²SCAN+rVV10, none had a rise to the products over 0.1 eV above the path's largest.", "zero_point_terms": "They are harmonic, from the vibrations of 14 atoms at and around the reacting bonds, with all the others held. None is given for a value whose free molecule isn't wholly among those atoms.", "warnings": "The optimiser's points go through the program's interface for dynamics, which can warn of a trajectory's energy whenever the search jumps to an unrelated structure. A real change of electronic state at a given structure shows against its single point, and is then listed as a doubt."}, "known_errors": ["This sort missed our check against the temperatures at which chlorosilanes begin to exchange Cl for F on fluoride powders, which tests only an order. Over 14 cases, the path's highest point over the free reagent in r²SCAN+rVV10 put 16 of 22 like pairs (73%) in the measured order, where the mark was 75% and chance gives 50%. No other reagent or sort of surface was tested. Si(CH₃)₄, which doesn't react, lay above SiCl₄ on 5 of the 5 fluorides that have both values, where the mark was 5 of 6. No single step's measured barrier was found.", "A search with twice the effort and another seed led DFT to a highest saddle or a product over 0.1 eV lower in 8 of 28 repeated cases (by up to 1.19 eV), and to another sort of outcome in 3. On bare oxides alone, it found a lower one in 4 of 7. A finer k-mesh changed 14 cases' energies by 0.003 eV on average (0.4% of their mean size), and by at most 0.01.", "Molecules and crystals passed our check of the changes between like cases, against measured or tabulated enthalpies, which include the vibrations that these energies lack. r²SCAN+rVV10's mean errors, with their shares of the enthalpies' mean size, were 0.17 eV (5%) for 19 sublimations of halides, 0.10 eV (9%) for 13 gaseous dimers and adducts, 0.31 eV (33%) for 9 gas reactions that each exchange two to four F for Cl (half of it from InF₃ alone) and 0.33 eV (35%) for 4 reactions that form gaseous acetylacetonates. In the first two groups its values mostly lie above the enthalpies. On r²SCAN+rVV10's structures the four shares were 4, 8, 50 and 52% in HSE06-D3(BJ); 11, 10, 39 and 46% in rev-vdW-DF2; 43, 42, 41 and 53% in RPBE; 4, 5, 35 and 24% in ωB97M-V.", "Energies are electronic ones, extrapolated to no smearing, with no zero-point, thermal or entropy terms and no spin–orbit coupling. They hold for this slab and coverage, and the slab's size wasn't varied for this case."], "doubts": ["Some of these results are doubtful; see the notes after them."], "reacting_bonds": {"site_and_mechanism": "H goes to a bridging F of the same Zn atom", "bonds_to_form": ["O146–Zn131", "H145–F144"], "bonds_to_break": ["H145–O152"], "bonds_free_to_break_or_stay": ["F144–Zn131", "F144–Zn133"]}, "outcome": "One saddle was found on the path. The step's largest rise is from the adsorbed complex to the products apart.", "values": [{"quantity": "barrier", "definition": "The energy of the saddle less that of the adsorbed complex. The path itself starts 0.41 eV above the latter, and no barrier between those two was calculated.", "eV": {"r²SCAN+rVV10": 0.51, "HSE06-D3(BJ)": 0.6, "rev-vdW-DF2": 0.58, "RPBE": 0.8, "ωB97M-V": 0.58}, "agreement": "The slab's 4 methods with dispersion span 0.09 eV, or 18% of r²SCAN+rVV10's value.", "zero_point_term_to_add_eV": {"r²SCAN+rVV10": -0.07}}, {"quantity": "saddle's energy from the gas", "definition": "The energy of the saddle less that of the reactants apart. It's negative where the saddle lies below the gas's level.", "eV": {"r²SCAN+rVV10": -0.77, "HSE06-D3(BJ)": -0.49, "rev-vdW-DF2": -0.37, "RPBE": 1.08, "ωB97M-V": -0.65}, "agreement": "The slab's 4 methods with dispersion agree on the sign, and span 0.40 eV, or 52% of r²SCAN+rVV10's value. RPBE, without dispersion, has the opposite sign to r²SCAN+rVV10."}, {"quantity": "reverse barrier", "definition": "The energy of the saddle less that of the path's end.", "eV": {"r²SCAN+rVV10": 0.05, "HSE06-D3(BJ)": 0.05, "rev-vdW-DF2": 0.02, "RPBE": 0.0, "ωB97M-V": 0.04}, "agreement": "The slab's 4 methods with dispersion span 0.03 eV.", "zero_point_term_to_add_eV": {"r²SCAN+rVV10": -0.02}}, {"quantity": "largest rise", "definition": "Each method's own largest rise from one state to a later one, between the reactants and the products, among the states that it calculated. In r²SCAN+rVV10 it's from the adsorbed complex to the products apart.", "eV": {"r²SCAN+rVV10": 0.72, "HSE06-D3(BJ)": 0.7, "rev-vdW-DF2": 0.65, "RPBE": 1.08, "ωB97M-V": 0.68}, "agreement": "The slab's 4 methods with dispersion span 0.07 eV, or 10% of r²SCAN+rVV10's value.", "zero_point_term_to_add_eV": {"r²SCAN+rVV10": -0.11}}, {"quantity": "adsorption energy", "definition": "The energy of the adsorbed complex less that of the reactants apart. It's negative where the gas binds, before it reacts. Only places near the reacting sites were searched.", "eV": {"r²SCAN+rVV10": -1.28, "HSE06-D3(BJ)": -1.09, "rev-vdW-DF2": -0.94, "RPBE": 0.28, "ωB97M-V": -1.24}, "agreement": "The slab's 4 methods with dispersion agree on the sign, and span 0.34 eV, or 27% of r²SCAN+rVV10's value. RPBE, without dispersion, has the opposite sign to r²SCAN+rVV10."}, {"quantity": "reaction energy", "definition": "The energy of the products apart less that of the reactants apart. It's negative where the step releases energy. The surface after was relaxed from this path's end, and may not be in its lowest form.", "eV": {"r²SCAN+rVV10": -0.55, "HSE06-D3(BJ)": -0.39, "rev-vdW-DF2": -0.29, "RPBE": 0.75, "ωB97M-V": -0.56}, "agreement": "The slab's 4 methods with dispersion agree on the sign, and span 0.27 eV, or 49% of r²SCAN+rVV10's value. RPBE, without dispersion, has the opposite sign to r²SCAN+rVV10."}, {"quantity": "reaction energy before anything leaves", "definition": "The energy of the path's end less that of the reactants apart.", "eV": {"r²SCAN+rVV10": -0.82, "HSE06-D3(BJ)": -0.53, "rev-vdW-DF2": -0.39, "RPBE": 1.08, "ωB97M-V": -0.7}, "agreement": "The slab's 4 methods with dispersion agree on the sign, and span 0.43 eV, or 52% of r²SCAN+rVV10's value. RPBE, without dispersion, has the opposite sign to r²SCAN+rVV10."}, {"quantity": "desorption energy of what leaves", "definition": "The energy of the products apart less that of the path's end. It includes the surface's relaxation afterwards, and no barrier to it was searched for.", "eV": {"r²SCAN+rVV10": 0.26, "HSE06-D3(BJ)": 0.14, "rev-vdW-DF2": 0.1, "RPBE": -0.33, "ωB97M-V": 0.14}, "agreement": "The slab's 4 methods with dispersion agree on the sign, and span 0.16 eV, or 62% of r²SCAN+rVV10's value. RPBE, without dispersion, has the opposite sign to r²SCAN+rVV10.", "zero_point_term_to_add_eV": {"r²SCAN+rVV10": -0.06}}, {"quantity": "reaction energy once the surface has settled", "definition": "The same equation's energy, with the surface after in the lowest form that a separate search found for the ligand on that atom. It was relaxed by DFT, at a cutoff of 570 eV throughout, and no path to it was calculated. This record's doubts don't cover that form. In that form, 1 of the surface's own O has changed site. That state's energy includes this, on which the methods can differ much.", "eV": {"r²SCAN+rVV10": -1.22, "rev-vdW-DF2": -0.88, "RPBE": 0.4, "HSE06-D3(BJ)": -1.05, "ωB97M-V": -1.32}, "agreement": "The slab's 4 methods with dispersion agree on the sign, and span 0.44 eV, or 36% of r²SCAN+rVV10's value. RPBE, without dispersion, has the opposite sign to r²SCAN+rVV10."}], "rate_constants": {"about": "log₁₀ of rates in s⁻¹ over one saddle at one site, by harmonic transition-state theory. Each takes its method's energies, and r²SCAN+rVV10's quantum vibrations of the atoms that the zero-point terms cover, with those under 50 cm⁻¹ raised to that. The spread is that of the methods with dispersion. It isn't the whole error, since tunnelling, other paths, anharmonic motion and the other atoms' entropy are left out. None is given where a barrier is too low for the theory, or from a molecule that the method binds by under 3kT. They haven't been checked against measurements, and aren't rates of growth or etching.", "tables": [{"of": "From the adsorbed complex over the saddle. The molecule can desorb instead, so this doesn't rank gases by how readily they react. The products lie above this saddle, so the whole step can be far slower.", "rates": [{"celsius": 150, "log10_per_second": {"r²SCAN+rVV10": 6.9, "HSE06-D3(BJ)": 5.9, "rev-vdW-DF2": 6.1, "RPBE": null, "ωB97M-V": 6.1}, "spread_in_decades": 1.0}, {"celsius": 250, "log10_per_second": {"r²SCAN+rVV10": 7.9, "HSE06-D3(BJ)": 7.1, "rev-vdW-DF2": 7.3, "RPBE": null, "ωB97M-V": 7.2}, "spread_in_decades": 0.8}, {"celsius": 350, "log10_per_second": {"r²SCAN+rVV10": 8.6, "HSE06-D3(BJ)": 7.9, "rev-vdW-DF2": 8.1, "RPBE": null, "ωB97M-V": 8.0}, "spread_in_decades": 0.7}]}, {"of": "Backwards from the path's end over the saddle. The molecule can desorb instead, so this doesn't rank gases by how readily they react.", "rates": [{"celsius": 150, "log10_per_second": {"r²SCAN+rVV10": 11.8, "HSE06-D3(BJ)": null, "rev-vdW-DF2": null, "RPBE": null, "ωB97M-V": null}}, {"celsius": 250, "log10_per_second": {"r²SCAN+rVV10": 11.9, "HSE06-D3(BJ)": null, "rev-vdW-DF2": null, "RPBE": null, "ωB97M-V": null}}, {"celsius": 350, "log10_per_second": {"r²SCAN+rVV10": 12.0, "HSE06-D3(BJ)": null, "rev-vdW-DF2": null, "RPBE": null, "ωB97M-V": null}}]}]}, "states": {"about": "All of these are r²SCAN+rVV10's, unless a key names another method. An atom's number is its place in the cell, and a bonded neighbour is any atom within about 1.3 times the sum of the covalent radii, which at a saddle can be a mere contact. Energies count from the surface before the step, with any arriving gas far away. An imaginary wavenumber is from DFT's curvature along a direction that the optimiser's model gave, so its size is a lower limit. Stiff vibrations are the harmonic ones above 1300 cm⁻¹, of the atoms around the reacting bonds alone. A slab's gap and edges are those of the whole thin slab at its k-points, surface states and underside included, so they aren't the material's own. Where a molecule has no bound empty level, its LUMO is a state of its box. The dipole is the whole cell's, and is positive where its positive end is on top.", "in_order": [{"state": "the surface before the step", "is": "a minimum", "lengths_Å": {"F144–Zn131": 1.94, "F144–Zn133": 1.94}, "bonded_neighbours_Å": {"Zn131": "F139 1.92, F144 1.94, F122 2.08, F107 2.23, O117 2.01", "Zn133": "O125 1.90, O117 2.09, F144 1.94, F138 1.95", "F144": "Zn131 1.94, Zn133 1.94"}, "bader_charges_e": {"Zn131": 1.46, "Zn133": 1.41, "F144": -0.74}, "gap_eV": {"r²SCAN+rVV10": 1.79, "HSE06-D3(BJ)": 3.08}, "band_edges_from_the_vacuum_eV": {"r²SCAN+rVV10": {"highest_filled": -7.93, "lowest_empty": -6.14}, "HSE06-D3(BJ)": {"highest_filled": -8.88, "lowest_empty": -5.8}}, "dipole_e_Å": -0.04}, {"state": "the arriving gas", "is": "a molecule of C₅H₈O₂", "lengths_Å": {"H145–O152": 1.03}, "stiff_vibrations_per_cm": [1336, 1555, 1634, 2609], "bonded_neighbours_Å": {"H145": "O152 1.03", "O146": "C147 1.25", "O152": "H145 1.03, C150 1.31"}, "bader_charges_e": {"H145": 0.64, "O146": -1.2, "O152": -1.2}, "homo_lumo_gap_eV": {"r²SCAN+rVV10": 4.08, "HSE06-D3(BJ)": 4.96}}, {"state": "the adsorbed complex", "is": "a minimum off the path, the lowest that was found with the gas whole, which may lie at another site", "energy_eV": -1.28, "lengths_Å": {"H145–O152": 0.99, "O146–Zn131": 2.06, "C147–Zn131": 3.14}, "stiff_vibrations_per_cm": [1352, 1487, 1520, 3256], "bonded_neighbours_Å": {"Zn131": "F144 1.96, F139 1.98, F122 2.22, O146 2.06, O117 2.09", "H145": "O152 0.99", "O146": "C147 1.28, Zn131 2.06", "C147": "O146 1.28, C149 1.41, C148 1.49", "O152": "H145 0.99, C150 1.31"}, "bader_charges_e": {"Zn131": 1.48, "H145": 0.65, "O146": -1.24, "C147": 0.84, "O152": -1.18, "sum over the atoms from the gas": 0.09}, "gap_eV": {"r²SCAN+rVV10": 1.5, "HSE06-D3(BJ)": 2.37}, "dipole_e_Å": 0.74}, {"state": "the path's start", "is": "a minimum", "energy_eV": -0.86, "lengths_Å": {"O146–Zn131": 1.91, "H145–F144": 1.52, "H145–O152": 1.0, "F144–Zn131": 2.07, "F144–Zn133": 1.98}, "other_bonds_since_the_reactants": "Zn112–F139 formed, and Zn131–F139 parted"}, {"state": "the saddle", "is": "a saddle", "energy_eV": -0.77, "lengths_Å": {"O146–Zn131": 1.93, "H145–F144": 1.25, "H145–O152": 1.1, "F144–Zn131": 2.55, "F144–Zn133": 1.95}, "angles_deg": {"F144–Zn131–O146": 82, "O152–H145–F144": 166, "Zn131–F144–H145": 60, "Zn133–F144–H145": 117}, "imaginary_wavenumber_per_cm": 50, "stiff_vibrations_per_cm": [1304, 1459, 1553, 1735], "bonded_neighbours_Å": {"Zn131": "O146 1.93, O117 1.96, O152 2.24, F107 2.08, F122 2.11", "Zn133": "O125 1.91, O117 2.05, F138 1.95, F144 1.95", "F144": "H145 1.25, Zn133 1.95", "H145": "O152 1.10, F144 1.25", "O146": "C147 1.26, Zn131 1.93", "O152": "H145 1.10, C150 1.34, Zn131 2.24"}, "bader_charges_e": {"Zn131": 1.43, "Zn133": 1.41, "F144": -0.76, "H145": 0.68, "O146": -1.22, "O152": -1.25}, "gap_eV": {"r²SCAN+rVV10": 1.8, "HSE06-D3(BJ)": 2.88}, "dipole_e_Å": 0.86, "other_bonds_since_the_reactants": "Zn112–F139 formed, and Zn131–F139 parted"}, {"state": "the path's end", "is": "a minimum", "energy_eV": -0.82, "lengths_Å": {"O146–Zn131": 1.96, "H145–F144": 1.02, "H145–O152": 1.35, "F144–Zn131": 3.13, "F144–Zn133": 2.03}, "stiff_vibrations_per_cm": [1314, 1532, 2223], "bonded_neighbours_Å": {"Zn131": "O146 1.96, O117 2.00, O152 2.02, F107 2.07, F122 2.13", "Zn133": "O125 1.91, O117 2.03, F138 1.98, F144 2.03, F106 2.28", "F144": "H145 1.02, Zn133 2.03", "H145": "F144 1.02", "O146": "C147 1.27, Zn131 1.96", "O152": "C150 1.32, Zn131 2.02"}, "bader_charges_e": {"Zn131": 1.42, "Zn133": 1.41, "F144": -0.75, "H145": 0.72, "O146": -1.23, "O152": -1.25}, "gap_eV": {"r²SCAN+rVV10": 1.82, "HSE06-D3(BJ)": 2.72}, "dipole_e_Å": 0.87, "other_bonds_since_the_reactants": "F106–Zn133, Zn112–F139 and Zn131–O152 formed, and Zn131–F139 parted"}, {"state": "the surface after the step", "is": "a minimum", "lengths_Å": {"O146–Zn131": 1.94}, "stiff_vibrations_per_cm": [1358, 1514], "bonded_neighbours_Å": {"Zn131": "O146 1.94, O117 1.95, O152 2.06, F122 2.03, F107 2.12", "Zn133": "O125 1.92, O152 2.04, O117 2.07, F138 1.97", "O146": "C147 1.28, Zn131 1.94", "O152": "C150 1.29, Zn133 2.04, Zn131 2.06"}, "bader_charges_e": {"Zn131": 1.41, "Zn133": 1.4, "O146": -1.22, "O152": -1.25}, "gap_eV": {"r²SCAN+rVV10": 1.84, "HSE06-D3(BJ)": 2.83}, "band_edges_from_the_vacuum_eV": {"r²SCAN+rVV10": {"highest_filled": -6.57, "lowest_empty": -4.73}, "HSE06-D3(BJ)": {"highest_filled": -7.17, "lowest_empty": -4.34}}, "dipole_e_Å": 1.02, "other_bonds_since_the_reactants": "Zn112–F139, Zn131–O152 and Zn133–O152 formed, and Zn131–F139 parted"}, {"state": "the leaving gas", "is": "a molecule of HF", "lengths_Å": {"H145–F144": 0.92}, "stiff_vibrations_per_cm": [4093], "bonded_neighbours_Å": {"F144": "H145 0.92", "H145": "F144 0.92"}, "bader_charges_e": {"F144": -0.72, "H145": 0.72}, "homo_lumo_gap_eV": {"r²SCAN+rVV10": 9.74, "HSE06-D3(BJ)": 10.74}}]}, "structures": {"about": "Positions in Å of the reacting groups and the atoms that hold them, with the vacuum along +z. The minima and saddles are r²SCAN+rVV10's. The slab is periodic in its plane, so two bonded atoms may be printed a cell apart.", "the path's start": "F106 2.23 10.07 15.87; F107 -0.88 4.83 15.95; O117 0.67 7.25 16.25; F122 1.90 4.51 16.85; O125 3.67 7.25 17.06; Zn131 0.36 5.73 17.43; Zn133 2.04 8.14 17.50; F138 2.50 9.81 18.35; F144 1.18 6.98 18.86; H145 -0.25 7.08 19.35; O146 -0.04 4.50 18.83; C147 -0.52 4.34 19.99; C148 -0.25 3.00 20.61; C149 -1.38 5.21 20.69; C150 -1.82 6.47 20.33; C151 -3.08 7.03 20.89; O152 -1.22 7.28 19.49; H153 -1.05 2.30 20.32; H154 -0.24 3.05 21.69; H155 0.69 2.60 20.23; H156 -1.87 4.77 21.54; H157 -2.95 8.09 21.12; H158 -3.42 6.47 21.75; H159 -3.85 6.97 20.11", "the saddle": "F106 2.24 10.09 15.86; F107 -0.87 4.88 15.85; O117 0.67 7.21 16.35; F122 1.88 4.54 16.68; O125 3.70 7.24 17.06; Zn131 0.23 5.63 17.44; Zn133 2.07 8.09 17.56; F138 2.53 9.82 18.34; F144 1.38 7.17 19.13; H145 0.14 7.01 19.18; O146 0.52 4.35 18.85; C147 -0.04 4.16 19.97; C148 0.25 2.85 20.64; C149 -1.00 5.02 20.56; C150 -1.51 6.16 19.98; C151 -2.80 6.75 20.41; O152 -0.92 6.79 18.97; H153 -0.54 2.14 20.36; H154 0.23 2.95 21.72; H155 1.20 2.46 20.29; H156 -1.50 4.65 21.44; H157 -2.72 7.84 20.47; H158 -3.15 6.33 21.35; H159 -3.55 6.54 19.64", "the path's end": "F106 2.13 9.95 15.86; F107 -0.89 4.84 15.86; O117 0.66 7.20 16.36; F122 1.87 4.57 16.70; O125 3.62 7.30 17.08; Zn131 0.18 5.60 17.45; Zn133 2.02 8.28 17.42; F138 2.64 9.92 18.33; F144 1.06 8.05 19.19; H145 0.17 7.55 19.09; O146 0.43 4.17 18.76; C147 -0.10 4.05 19.91; C148 0.19 2.77 20.63; C149 -0.96 4.99 20.50; C150 -1.33 6.20 19.95; C151 -2.36 7.06 20.60; O152 -0.83 6.67 18.84; H153 -0.57 2.03 20.34; H154 0.15 2.89 21.71; H155 1.16 2.37 20.32; H156 -1.41 4.72 21.45; H157 -2.05 8.11 20.57; H158 -2.58 6.75 21.62; H159 -3.28 7.00 20.01"}, "notes_on_the_results": {"doubts": ["The path's start lies 0.41 eV above the adsorbed complex. No path up to it was converged, so a higher saddle may lie there.", "At the path's start F139 has already moved 1.7 Å, and bonded to a new metal atom. That move's saddle wasn't sought, and may be the higher one.", "This path leaves the surface 0.67 eV above its lowest form, so its reaction energy, and any rise to its products, overstate what the exchange has to cost."]}, "run_times": ["search for a molecule's low forms with the learned potential OrbMol-v2, 2 runs (2 to 15 atoms): 16 to 105 s each on 8 vCPUs (AMD EPYC).", "search for the step's paths with the learned potential PET-MAD and D3(BJ) (159 atoms): 10,626 s on 16 vCPUs (AMD EPYC).", "r²SCAN+rVV10 relaxation, with the learned potential PET-MAD choosing the steps, 14 runs (144 to 159 atoms): 44 to 244 s each on 16 vCPUs (AMD EPYC, AMD EPYC 9755, Intel Xeon).", "r²SCAN+rVV10 single point, with a search for lower electronic states, 17 runs (144 to 159 atoms): 80 to 226 s each on 16 vCPUs (AMD EPYC, AMD EPYC 9755, Intel Xeon).", "r²SCAN+rVV10 relaxation of a molecule in the DFT code, with the learned potential PET-MAD choosing the steps, 3 runs (2 to 15 atoms): 15 to 29 s each on 8 vCPUs (AMD EPYC).", "r²SCAN+rVV10 single point of a molecule in the DFT code, with a search for lower electronic states, 5 runs (2 to 15 atoms): 14 to 48 s each on 8 vCPUs (AMD EPYC).", "r²SCAN+rVV10 search for saddles and their ends in the DFT code, with the learned potential PET-MAD choosing the steps (159 atoms): 2,846 s on 16 vCPUs (AMD EPYC).", "rev-vdW-DF2 single point of a molecule in the DFT code, with a search for lower electronic states, 4 runs (2 to 15 atoms): 14 to 31 s each on 8 vCPUs (AMD EPYC).", "RPBE single point of a molecule in the DFT code, with a search for lower electronic states, 4 runs (2 to 15 atoms): 8 to 18 s each on 8 vCPUs (AMD EPYC).", "HSE06-D3(BJ) single point of a molecule in the DFT code, with a search for lower electronic states, 3 runs (2 to 15 atoms): 13 to 35 s each on 8 vCPUs (AMD EPYC).", "ωB97M-V single point of a molecule in the DFT code, with a search for lower electronic states, 3 runs (2 to 15 atoms): 36 to 111 s each on 8 vCPUs (AMD EPYC).", "rev-vdW-DF2 single point, with a search for lower electronic states, 3 runs (144 to 157 atoms): 48 to 154 s each on 16 vCPUs (AMD EPYC, AMD EPYC 9755).", "RPBE single point, with a search for lower electronic states, 3 runs (144 to 157 atoms): 33 to 127 s each on 16 vCPUs (AMD EPYC, AMD EPYC 9755).", "HSE06-D3(BJ) single point, with a search for lower electronic states, 2 runs (144 to 157 atoms): 15 to 19 s each on one H100.", "ωB97M-V single point, with a search for lower electronic states, 2 runs (144 to 157 atoms): 29 to 38 s each on one H100.", "rev-vdW-DF2 single points on 4 structures in the DFT code, with a search for lower electronic states (159 atoms): 560 s on 16 vCPUs (Intel Xeon).", "RPBE single points on 4 structures in the DFT code, with a search for lower electronic states (159 atoms): 477 s on 16 vCPUs (Intel Xeon).", "HSE06-D3(BJ) single points on 4 structures in the DFT code, with a search for lower electronic states (159 atoms): 71 s on one H200.", "ωB97M-V single points on 4 structures in the DFT code, with a search for lower electronic states (159 atoms): 135 s on one H200.", "r²SCAN+rVV10 force constants by finite differences in the DFT code, 5 runs (144 to 159 atoms): 589 to 1,986 s each on 16 vCPUs (AMD EPYC, Intel Xeon).", "r²SCAN+rVV10 force constants by finite differences in the DFT code, 2 runs (2 to 15 atoms): 41 to 205 s each on 8 vCPUs (AMD EPYC).", "search for bound states with the learned potential PET-MAD and D3(BJ) (159 atoms): 465 s on 16 vCPUs (AMD EPYC).", "search for low forms with the learned potential PET-MAD and D3(BJ), 4 runs (141 to 157 atoms): 2,327 to 4,819 s each on 16 vCPUs (AMD EPYC, Intel Xeon).", "search for low forms with the learned potential PET-MAD and D3(BJ) (144 atoms): 1,918 s on 32 vCPUs (AMD EPYC).", "HSE06-D3(BJ) single point, with a search for lower electronic states (144 atoms): 15 s on one H200.", "ωB97M-V single point, with a search for lower electronic states (144 atoms): 29 s on one H200.", "r²SCAN+rVV10 relaxation of a molecule in the DFT code, with the learned potential OrbMol-v2 choosing the steps, 2 runs (2 to 15 atoms): 12 to 28 s each on 16 vCPUs (AMD EPYC).", "HSE06-D3(BJ) single point of a molecule in the DFT code, with a search for lower electronic states (15 atoms): 13 s on one H200.", "ωB97M-V single point of a molecule in the DFT code, with a search for lower electronic states (15 atoms): 21 s on one H200."]}